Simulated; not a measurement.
{"formula": "La3CO2", "space_group": "Fddd", "property": "electric field gradients and quadrupole couplings", "method": {"name": "r²SCAN", "program": "dft", "known_error": "In our tests on 74 crystals, 83 quadrupole couplings of various elements lay typically 10% from the measured ones, and within 25% four times in five, though small ones can be far off."}, "notes": ["The gradients are for atoms at rest. Vzz is the tensor's principal value of largest size. A coupling is the size of eQVzz/h, for the isotope's tabulated quadrupole moment Q (Stone, IAEA, INDC(NDS)-0833, 2021). A site's number counts its element's sites in the structure's order."], "caution": "Some of these results are doubtful; see the notes after them.", "values": {"sites": {"La1": {"Vzz_1e21_V_per_m2": 8.4, "asymmetry": 0.81, "Vzz_axis": "along b (towards a neighbouring O)", "isotope": "139La", "quadrupole_coupling_size_MHz": 41.8, "highest_NQR_line_MHz": 8.33}, "La2": {"Vzz_1e21_V_per_m2": -5.95, "asymmetry": 0.96, "Vzz_axis": "at 86° to its shortest bond (to O)", "isotope": "139La", "quadrupole_coupling_size_MHz": 29.7, "highest_NQR_line_MHz": 5.73}, "C": {"Vzz_1e21_V_per_m2": 0.1, "asymmetry": 0.33}, "O1": {"Vzz_1e21_V_per_m2": 0.57, "asymmetry": 0.01, "isotope": "17O", "quadrupole_coupling_size_MHz": 0.352, "highest_NQR_line_MHz": 0.106}, "O2": {"Vzz_1e21_V_per_m2": -0.38, "asymmetry": 0.77, "isotope": "17O", "quadrupole_coupling_size_MHz": 0.235, "highest_NQR_line_MHz": 0.064}}}, "structure": {"origin_choice": 2, "cell": {"a": 7.443, "b": 10.568, "c": 22.495}, "sites": [["La", "16e", 0.3722, 0.125, 0.125], ["La", "32h", 0.1239, 0.3745, 0.2087], ["C", "16g", 0.125, 0.125, 0.0424], ["O", "16g", 0.125, 0.125, 0.3722], ["O", "16g", 0.125, 0.125, 0.5376]], "relaxed_in": "r²SCAN", "starting_structure": "a guess, made by putting other elements into another crystal's structure, and relaxing or resizing it with learned potentials"}, "ground_state": {"method": "r²SCAN", "program": "dft", "energy_above_hull_meV_per_atom": 0, "magnetic_order": "none"}, "notes_on_the_results": {"notes": ["At C, O1 and O2, a coarser mesh of k-points may change the gradient by up to a quarter, or by 0.04 × 10²¹ V/m² where it is small.", "Where the asymmetry is near 1, Vzz's sign and axis say little."]}, "run_times": {"this_property": ["r²SCAN single point with electric field gradients, 2 runs (24 atoms): 17 s (240 k-points) and 30 s (432 k-points) on 16 vCPUs (AMD EPYC)."]}}